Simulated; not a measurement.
{"formula": "Ag4TeO5", "space_group": "I4/m", "property": "elastic stiffness", "method": {"name": "r²SCAN, from the stresses under strains of about 1% with the atoms relaxed, at 0 K", "program": "dft", "known_error": "In our tests of r²SCAN on semiconductors and insulators without moments, the bulk modulus was typically 6% from the measured one (167 crystals), and the shear modulus 4%, mostly too high (57)."}, "notes": ["The constants are the independent ones, in Voigt's notation, with x along a and y in the plane of a and b.", "The first three moduli are a polycrystal's, as Hill's means of Reuss's and Voigt's bounds, and they give the sound speeds and the Debye temperature. The hydrostatic bulk modulus is a single crystal's, in the limit of zero pressure. The minimum conductivity is Cahill's estimate of what vibrations alone would carry in the same solid fully disordered, at high temperature, and isn't the crystal's.", "An elastically stable crystal can still have unstable vibrations.", "The values leave out spin–orbit coupling.", "The remaining notes are on the crystal's structure and ground state.", "The ground state's two gaps alone don't show whether spin–orbit coupling has inverted the bands.", "r²SCAN puts Cu's and Ag's filled d levels too high, so such a compound's gap is typically 0.8 to 1.5 eV too narrow, and can close."], "values": {"bulk_modulus_GPa": 92.6, "shear_modulus_GPa": 33.4, "young_modulus_GPa": 89.5, "poisson_ratio": 0.34, "elastically_stable": true, "elastic_constants_GPa": {"C11": 116, "C12": 58.5, "C13": 76.5, "C33": 231, "C44": 29.0, "C66": 31.8, "C16": 1.8}, "density_g_per_cm3": 7.72, "hydrostatic_bulk_modulus_GPa": 86.7, "bulk_modulus_bounds_GPa": [86.7, 98.5], "shear_modulus_bounds_GPa": [32.1, 34.8], "universal_anisotropy_index": 0.56, "bulk_over_shear_modulus": 2.77, "young_moduli_along_x_y_z_GPa": [78.8, 78.8, 164], "linear_compressibilities_along_x_y_z_per_TPa": [5.38, 5.38, 0.76], "longitudinal_sound_speed_km_per_s": 4.22, "transverse_sound_speed_km_per_s": 2.08, "mean_sound_speed_km_per_s": 2.34, "debye_temperature_K": 290, "minimum_lattice_thermal_conductivity_W_per_m_K": 0.81}, "structure": {"cell": {"a": 8.395, "c": 3.901}, "sites": [["Ag", "8h", 0.142, 0.3822, 0], ["Te", "2a", 0, 0, 0], ["O", "2b", 0, 0, 0.5], ["O", "8h", 0.0848, 0.7866, 0]], "relaxed_in": "r²SCAN", "starting_structure": "a calculated one from the Alexandria database"}, "ground_state": {"method": "r²SCAN", "program": "dft", "energy_above_hull_meV_per_atom": 18, "magnetic_order": "none"}, "notes_on_the_results": {"notes": ["The remaining notes are on the crystal's structure and ground state.", "Another structure of this formula, one from the Materials Project in space group C2/c, lies 8 meV per atom below the crystal."]}, "run_times": {"this_property": ["r²SCAN relaxation in a fixed cell for the elastic constants, 5 runs (10 atoms, 17×17×17 k-mesh): from 60 s (1 step) to 9.7 min (5 steps) on 16 vCPUs (AMD EPYC), summing to 32 min.", "r²SCAN single point for the elastic constants (10 atoms, 17×17×17 k-mesh): 32 s on 16 vCPUs (AMD EPYC).", "Together these used 8.8 vCPU-hours."]}}